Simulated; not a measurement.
{"formula": "Tl2PbSiTe4", "space_group": "I-42m", "property": "spin–orbit splittings at the band edges", "method": {"name": "r²SCAN with spin–orbit coupling", "program": "dft", "known_error": "In our tests on 11 semiconductors with no atom heavier than tellurium, r²SCAN's split-off energies were typically 5% under the measured ones (in Carrier and Wei, arXiv:cond-mat/0403409), while its gaps are usually too narrow, and its spin splittings have had only one test against measurement (Sakano et al., arXiv:1205.3005)."}, "notes": ["The bands, and so the gap, were made self-consistent with spin–orbit coupling, with no atom moved.", "Coordinates of k are in the reciprocal axes of the conventional cell.", "The remaining notes are on the crystal's structure and ground state.", "The ground state's two gaps alone don't show whether spin–orbit coupling has inverted the bands.", "Without spin–orbit coupling, the gap in r²SCAN+rVV10 of a compound of Pb, Bi or Po can be far wider than the real one, as it is in PbTe and Bi₂Te₃.", "With spin–orbit coupling a gap in r²SCAN+rVV10 is usually too narrow, unless the bands are inverted, so it needn't be nearer the real one than the gap without."], "caution": "Some of these results are doubtful; see the notes after them.", "structure": {"cell": {"a": 8.335, "c": 7.618}, "sites": [["Tl", "4c", 0, 0.5, 0], ["Pb", "2a", 0, 0, 0], ["Si", "2b", 0, 0, 0.5], ["Te", "8i", 0.1762, 0.1762, 0.3067]], "relaxed_in": "r²SCAN+rVV10", "starting_structure": "a calculated one, made by putting other elements into a structure from the Materials Project or the Crystallography Open Database and relaxing it with the learned potential PET-OMat"}, "values": {"r²SCAN_gap_without_the_coupling_eV": 0.86, "r²SCAN_gap_with_the_coupling_eV": 0.38, "valence_top_at": "near k = (0.02, 0, 0.19)", "conduction_bottom_at": "near k = (0, 0, 0.75)", "valence_spin_splitting_meV": 0, "conduction_spin_splitting_meV": 0}, "ground_state": {"method": "r²SCAN+rVV10", "program": "dft", "energy_above_hull_meV_per_atom": 23, "magnetic_order": "none"}, "notes_on_the_results": {"notes": ["In so narrow a gap the coupling may have inverted the bands, which this calculation doesn't check.", "Without the coupling, neither edge is a threefold level that lies clear of the other bands, so no split-off energy is given.", "Spins at the valence edge: the band's two branches lie within 1 meV of each other. The edge lies 0.155 Å⁻¹ from Γ, where time reversal makes them meet, and 104 meV higher than the band there. That is more than the splitting, so the edge has been moved by something else, and no linear coefficient describes it. Close to Γ the band's branches part by 2αk, with α of 0.09 eV Å across [0 0 1] and next to nothing along it, which doesn't count as the edge's.", "Spins at the conduction edge: the band's two branches lie within 1 meV of each other. The edge is a valley away from the k-points at which time reversal makes them meet, so it has no linear coefficient. Of such points the band comes nearest to the edge at the zone-boundary point k = (1, 0, 0), 287 meV higher, near which its branches part by 2αk, with α of 0.82 eV Å across [0 0 1] and next to nothing along it."]}, "run_times": {"this_property": ["r²SCAN single point, 2 runs (8 atoms): 6 s (32 k-points) and 12 s (192 k-points) on 4 vCPUs (Intel Xeon).", "r²SCAN single point with band energies, 2 runs (8 atoms, 5×5×5 k-mesh): 12 s (bands at 22 k-points) and 43 s (bands at 60 k-points) on 4 vCPUs.", "r²SCAN+SOC single point with band energies (8 atoms, 4×4×4 k-mesh, with a search for the band edges over many further k-points): 21 s on 16 vCPUs (Intel Xeon).", "Together these used 10 vCPU-minutes."]}}